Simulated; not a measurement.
{"formula": "MgWRu2", "space_group": "Fm-3m", "property": "surface energy and work function", "of": {"face": "(1 1 0)", "termination": "MgWRu2, with MgWRu2 at 2.17 Å beneath it as cut"}, "method": {"name": "r²SCAN on a slab", "program": "dft", "known_error": "In our r²SCAN tests, work functions were 0.2 eV too low on average and up to 0.7 (37 faces of 16 crystals), and five elements' mean surface energies within 21% of measurement; compounds' are untested."}, "notes": ["The surface stress is rough: in our test on one face of a metal, it went from 0.8 to 1.9 N/m with the mesh and the thickness.", "The cut breaks 15.0 Mg–Ru (2.66 Å), 15.0 Mg–W (3.07 Å), 15.0 Ru–Ru (3.07 Å) and 15.0 W–Ru (2.66 Å) bonds per nm², for the two new faces together.", "The slab is bare and stoichiometric. A learned potential (PET-OMat) chose its cut and starting positions, from which r²SCAN relaxed it. A reconstruction may have been missed, and no other thickness was tried.", "The values leave out spin–orbit coupling."], "structure": {"cell": {"a": 6.145}, "sites": [["Mg", "4a", 0, 0, 0], ["W", "4b", 0.5, 0.5, 0.5], ["Ru", "8c", 0.25, 0.25, 0.25]], "relaxed_in": "r²SCAN", "starting_structure": "a calculated one from the Materials Project", "slab": {"atoms": 28, "thickness_A": 15.2, "surface_cell": {"a": 4.35, "b": 6.14, "gamma": 90.0}}}, "values": {"surface_energy_J_per_m2": 2.64, "work_function_eV": 4.48, "tensile_surface_stress_averaged_over_directions_N_per_m": 3.1, "outer_atoms_move_out_from_slab_middle_A": {"Mg": 0.51, "W": -0.21, "Ru": -0.09}}, "ground_state": {"method": "r²SCAN", "program": "dft", "energy_above_hull_meV_per_atom": 0, "magnetic_order": "none"}, "run_times": {"this_property": ["The learned potential PET-OMat, first guess at the structure, which DFT may not use (4 atoms): 14 s on 4 vCPUs (AMD EPYC).", "The learned potential PET-OMat, screening and relaxations of candidate slabs, 3 runs (at most 112 atoms): from 22 s (1 face) to 50 s (8 faces) on 16 vCPUs, summing to 94 s.", "r²SCAN relaxation in a fixed cell (28 atoms, 54 k-points, cell with vacuum, 5 steps): 77 s on 4 vCPUs (Intel Xeon 6975P-C).", "r²SCAN single point, 3 runs: from 51 s (4 atoms, 3,510 k-points) to 86 s (28 atoms, 117 k-points, cell with vacuum) on 4 vCPUs, summing to 3.2 min.", "r²SCAN relaxation in a fixed cell, 4 runs (cell with vacuum, 5 steps): from 17 s (16 atoms, 81 k-points) to 54 s (40 atoms, 36 k-points) on 16 vCPUs (Intel Xeon), summing to 2.4 min.", "r²SCAN single point, 3 runs: from 52 s (4 atoms, 3,718 k-points) to 69 s (8 atoms, 1,782 k-points) on 4 vCPUs (Intel Xeon), summing to 3.0 min.", "r²SCAN single point, 4 runs: from 39 s (20 atoms, 169 k-points, cell with vacuum) to 2.5 min (40 atoms, 81 k-points, cell with vacuum) on 16 vCPUs (Intel Xeon), summing to 6.1 min.", "Together these used 3.2 vCPU-hours.", "These runs were for 5 cuts of its faces together."]}}